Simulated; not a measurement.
{"formula": "Ba2MgAs2", "space_group": "Cmc2_1", "property": "infrared spectrum", "method": {"name": "r²SCAN+rVV10, from the harmonic vibrations at Γ and the Born charges, with the response to a field in r²SCAN", "program": "dft", "known_error": "In our tests of r²SCAN on 200 measured infrared and Raman lines of 41 crystals, half of the frequencies were within 1.6% and nine in ten within 7%, soft ones worst, but no intensity was compared with a measurement."}, "notes": ["By symmetry, the optical modes are 5A2, seen in Raman spectra alone; and 9A1 + 4B1 + 9B2, seen in both Raman and infrared spectra.", "Only a few kinds of bond are examined in naming a mode's motion, so it may also stretch others.", "The lines are at their harmonic, transverse frequencies. Stability away from Γ wasn't calculated. Intensities are areas, averaged over directions and for a mole of the formula as it's written. A relative one has the largest as 100, and is null where symmetry forbids the line. Brackets give the direction of the field that is absorbed. Only the main shares of the kinetic energy are given.", "The remaining notes are on the crystal's structure and ground state.", "The gap in r²SCAN+rVV10 is typically 20 to 30% too narrow, by our tests."], "caution": "Some of these results are doubtful; see the notes after them.", "values": {"infrared_active_lines": 22, "strongest_line_cm-1": 254, "its_intensity_km_per_mol": 262, "total_intensity_km_per_mol": 1442, "highest_polar_longitudinal_frequency_cm-1": 277, "lines": [{"frequency_cm-1": 60, "symmetry": "A2", "relative_intensity": null, "raman_active": true, "kinetic_energy": "Ba 91%"}, {"frequency_cm-1": 60, "symmetry": "A1 (∥ c)", "relative_intensity": 0, "raman_active": true, "kinetic_energy": "Ba 67%, As 33%"}, {"frequency_cm-1": 64, "symmetry": "B1 (∥ a)", "relative_intensity": 2, "raman_active": true, "kinetic_energy": "Ba 92%"}, {"frequency_cm-1": 68, "symmetry": "B2 (∥ b)", "relative_intensity": 1, "raman_active": true, "kinetic_energy": "Ba 74%, As 19%"}, {"frequency_cm-1": 78, "symmetry": "A1 (∥ c)", "relative_intensity": 0, "raman_active": true, "kinetic_energy": "Ba 91%"}, {"frequency_cm-1": 81, "symmetry": "A1 (∥ c)", "relative_intensity": 0, "raman_active": true, "kinetic_energy": "Ba 82%, As 18%"}, {"frequency_cm-1": 82, "symmetry": "A2", "relative_intensity": null, "raman_active": true, "kinetic_energy": "Ba 94%"}, {"frequency_cm-1": 99, "symmetry": "B2 (∥ b)", "relative_intensity": 0, "raman_active": true, "kinetic_energy": "Ba 78%, As 20%"}, {"frequency_cm-1": 106, "symmetry": "B2 (∥ b)", "relative_intensity": 74, "raman_active": true, "kinetic_energy": "As 56%, Ba 40%"}, {"frequency_cm-1": 107, "symmetry": "A2", "relative_intensity": null, "raman_active": true, "kinetic_energy": "As 77%"}, {"frequency_cm-1": 113, "symmetry": "B2 (∥ b)", "relative_intensity": 10, "raman_active": true, "kinetic_energy": "Ba 92%"}, {"frequency_cm-1": 115, "symmetry": "B1 (∥ a)", "relative_intensity": 31, "raman_active": true, "kinetic_energy": "As 70%, Ba 21%"}, {"frequency_cm-1": 118, "symmetry": "A1 (∥ c)", "relative_intensity": 40, "raman_active": true, "kinetic_energy": "As 59%, Ba 38%"}, {"frequency_cm-1": 123, "symmetry": "A2", "relative_intensity": null, "raman_active": true, "kinetic_energy": "As 97%"}, {"frequency_cm-1": 128, "symmetry": "A1 (∥ c)", "relative_intensity": 26, "raman_active": true, "kinetic_energy": "As 62%, Ba 26%"}, {"frequency_cm-1": 129, "symmetry": "B1 (∥ a)", "relative_intensity": 72, "raman_active": true, "kinetic_energy": "As 76%, Ba 24%"}, {"frequency_cm-1": 131, "symmetry": "A1 (∥ c)", "relative_intensity": 9, "raman_active": true, "kinetic_energy": "As 79%, Ba 20%"}, {"frequency_cm-1": 142, "symmetry": "B2 (∥ b)", "relative_intensity": 5, "raman_active": true, "kinetic_energy": "As 77%, Ba 17%"}, {"frequency_cm-1": 149, "symmetry": "B2 (∥ b)", "relative_intensity": 16, "raman_active": true, "kinetic_energy": "As 77%, Ba 23%"}, {"frequency_cm-1": 151, "symmetry": "A1 (∥ c)", "relative_intensity": 5, "raman_active": true, "kinetic_energy": "As 77%"}, {"frequency_cm-1": 155, "symmetry": "B2 (∥ b)", "relative_intensity": 4, "raman_active": true, "kinetic_energy": "As 98%"}, {"frequency_cm-1": 171, "symmetry": "A1 (∥ c)", "relative_intensity": 88, "raman_active": true, "kinetic_energy": "Mg 74%, As 25%", "motion": "stretches Mg–As"}, {"frequency_cm-1": 201, "symmetry": "B2 (∥ b)", "relative_intensity": 9, "raman_active": true, "kinetic_energy": "Mg 80%", "motion": "stretches Mg–As"}, {"frequency_cm-1": 245, "symmetry": "B2 (∥ b)", "relative_intensity": 45, "raman_active": true, "kinetic_energy": "Mg 92%", "motion": "stretches Mg–As"}, {"frequency_cm-1": 254, "symmetry": "A1 (∥ c)", "relative_intensity": 12, "raman_active": true, "kinetic_energy": "Mg 88%", "motion": "stretches Mg–As"}, {"frequency_cm-1": 254, "symmetry": "B1 (∥ a)", "relative_intensity": 100, "raman_active": true, "kinetic_energy": "Mg 86%", "motion": "stretches Mg–As"}, {"frequency_cm-1": 255, "symmetry": "A2", "relative_intensity": null, "raman_active": true, "kinetic_energy": "Mg 87%", "motion": "stretches Mg–As"}]}, "structure": {"cell": {"a": 4.58, "b": 17.3, "c": 8.138}, "sites": [["Ba", "4a", 0, 0.0422, 0], ["Ba", "4a", 0, 0.2037, 0.3275], ["Mg", "4a", 0, 0.4072, 0.1411], ["As", "4a", 0, 0.168, 0.7135], ["As", "4a", 0, 0.4437, 0.8031]], "relaxed_in": "r²SCAN+rVV10", "starting_structure": "a calculated one from the Open Quantum Materials Database"}, "ground_state": {"method": "r²SCAN+rVV10", "program": "dft", "energy_above_hull_meV_per_atom": 0, "magnetic_order": "none"}, "notes_on_the_results": {"notes": ["The second strongest line, at 171 cm⁻¹, is 88% as strong as the strongest, so a small error could make them change places.", "The Born charges, as means over directions and each element's atoms, are 2.35 for Ba, 1.75 for Mg and −3.22 for As. A line's dipole needn't follow from the mean Born charges, since their principal values run from 1.58 to 3.30 for Ba."]}, "run_times": {"this_property": ["r²SCAN+rVV10 finite-difference Γ-point phonons with their ground state (10 atoms, 80 k-points): 72 s on 16 vCPUs (AMD EPYC).", "r²SCAN DFPT permittivity and Born charges with their ground state (10 atoms, 80 k-points, further k-points of its own for the field's response): 56 s on 16 vCPUs (AMD EPYC).", "Together these used 34 vCPU-minutes."]}}